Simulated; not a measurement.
{"subject": "a clean grain boundary", "material": "Ir (fcc)", "boundary": "Σ3 (11-1)/(-1-15)[1-10] asymmetric tilt boundary", "method": "Plane-wave PAW DFT in our DFT code, at 0 K, without vibrations or spin–orbit coupling. The cell is a periodic bicrystal of 35 atoms, with two equivalent boundaries about 13 Å apart. r²SCAN relaxed its atoms (to 0.01 eV/Å, from a shaken start in place of the program's test for saddles) and its third vector, with the other two held at r²SCAN's bulk lattice. The boundary's energy is the bicrystal's excess over the perfect crystal, on the same k-points in the plane. The work of separation is the energy to part one boundary into two faces in the same repeat, so it has no plastic work and no larger reconstruction. The faces are as the cut leaves them, and may keep part of the boundary. r²SCAN relaxed the faces on a coarser mesh, and their energy is on the bicrystal's. The values in PBEsol and RPBE are single points on r²SCAN's structures, scaled evenly to each method's own bulk volume. The bicrystal's mesh has 162 k-points, a Gaussian smearing of 0.15 eV is extrapolated to none, and the smooth cutoff's middle is 570 eV in r²SCAN, 450 eV in PBEsol and 450 eV in RPBE. The search for lower electronic states was on for these energies.", "search": "Potentials only proposed the structures. 971 trials, many with annealing, varied the grains' slide and the boundary's number of atoms, in repeats of up to 3 coincidence cells. Most ran on the learned potential NEP89, and the learned potential PET-MAD ranked the best. The first two searches, which were independent, ended on the same energy. r²SCAN relaxed 4 candidates, and this is the lowest that ended soundly, or the simplest within 0.003 J/m² plus 0.7% of it. The cut is the weakest that the potential found among 17 flat and wavy ones, with the two weakest compared in r²SCAN.", "lab_check": "This sort missed its lab check, of clean boundaries in metals. The median of three of our higher-energy boundaries stood for a polycrystal. The energies were measured hot, and ours are at 0 K. Works of separation are unchecked.", "our_tests": "These are of samples from all our crystals. Of 62 boundaries searched again, about three times as long and from other seeds, 4 fell by 3 to 5% in energy and no other by over 1%. In 30, grains 1.7 times as thick changed the energy by 1.3% on average (at most 6.5%), and the excess volume by 0.03 Å (10% of its mean). Relaxing 13 again, with no symmetry and the program's own tolerances and test for saddles, left 12 within 0.5%, while one grain of the other transformed. On six, VASP's r²SCAN was within 3% of our DFT code's in the work of separation, and in the energy within 4%, or 0.003 J/m² for a twin of 0.02.", "geometry": {"disorientation_deg": 60.0, "lower_grain's_directions": {"x": "[1-10]", "y": "[-1-1-2]"}, "r²SCAN_lattice_constants_A": [3.845, 3.845, 3.845], "in_series": ["the misorientation of the (111) twin, on other planes through [1-10], at 70.5° (the plane's inclination to (111))"]}, "boundary_energy_J_m2": {"r²SCAN": 1.529, "PBEsol": 1.654, "RPBE": 1.395}, "work_of_separation_J_m2": {"r²SCAN": 4.19, "PBEsol": 4.41, "RPBE": 3.37}, "agreement": "The methods agree on the sign of the boundary's energy, and span 17% of r²SCAN's value. The methods agree on the sign of the work of separation, and span 25% of r²SCAN's value.", "r²SCAN_form": {"about": "A bond joins atoms within 3.28 Å. An atom is disturbed if its nearest shells, of twelve or more atoms, lie, as a root mean square, over a tenth of the shortest bond from their places in either grain. A hole's radius is the distance from its middle to the nearest nucleus. Counts are for one boundary.", "excess_volume_A3_per_A2": 0.29, "repeat_in_coincidence_cells": 1, "repeat's_area_A2": 19.2, "the_boundary's_plane_is": "no mirror or glide plane", "disturbed_atoms_per_nm2": 31.2, "net_bonds_missing_per_nm2": 20.8, "bonds_cut_in_separation_per_nm2": 31.2, "shortest_distances_A": {"bicrystal": {"Ir–Ir": 2.53}, "bulk": {"Ir–Ir": 2.72}}, "roomiest_hole's_radius_A": {"bicrystal": 2.07, "bulk": 1.92}}, "r²SCAN_sites": {"about": "The 7 most disturbed of the boundary's unlike sites, and then the bulk's.", "columns": ["element", "height_over_the_boundary_A", "in_each_repeat", "bonds", "shortest_bond_A", "mean_bond_A", "voronoi_volume_A3", "bader_charge_e"], "rows": [["Ir", 0.93, 1, 11, 2.66, 2.77, 15.9, 0.0], ["Ir", 0.56, 1, 10, 2.53, 2.64, 14.4, -0.03], ["Ir", -1.33, 1, 11, 2.68, 2.75, 15.9, -0.02], ["Ir", -1.5, 1, 11, 2.53, 2.7, 14.5, -0.01], ["Ir", 1.81, 1, 10, 2.58, 2.69, 15.5, 0.03], ["Ir", -1.5, 1, 11, 2.65, 2.71, 14.8, -0.03], ["Ir", 2.59, 1, 12, 2.62, 2.72, 14.1, -0.02], ["Ir", "bulk", null, 12, 2.72, 2.72, 14.2, 0.0]]}, "r²SCAN_other_forms": [{"repeat_in_coincidence_cells": 1, "boundary_energy_J_m2": 1.681, "excess_volume_A3_per_A2": 0.25}, {"repeat_in_coincidence_cells": 1, "boundary_energy_J_m2": 1.699, "excess_volume_A3_per_A2": 0.27}], "r²SCAN_structure": {"about": "The relaxed bicrystal, in Cartesian Å. One boundary lies at z = 13.24, and the other at about -1.", "cell": [[2.719, 0.0, 0.0], [1.359, 7.064, 0.0], [1.359, 0.68, 26.475]], "atoms": ["Ir 2.04 2.78 0.57", "Ir 0.68 0.43 0.74", "Ir 3.40 5.08 0.74", "Ir 3.40 3.51 2.90", "Ir 2.04 5.89 2.91", "Ir 2.04 1.21 2.93", "Ir 2.04 4.31 5.09", "Ir 3.40 6.68 5.12", "Ir 0.68 1.97 5.17", "Ir 3.40 5.10 7.31", "Ir 0.68 0.38 7.36", "Ir 2.04 2.75 7.38", "Ir 2.04 5.86 9.55", "Ir 2.04 1.17 9.57", "Ir 3.40 3.55 9.58", "Ir 3.40 1.98 11.73", "Ir 3.40 6.63 11.74", "Ir 2.04 4.28 11.91", "Ir 3.40 0.52 13.80", "Ir 3.40 3.27 14.17", "Ir 3.40 5.78 15.05", "Ir 2.04 1.45 15.83", "Ir 2.04 3.99 16.48", "Ir 4.76 6.62 17.25", "Ir 3.40 2.19 18.05", "Ir 3.40 4.78 18.71", "Ir 3.40 7.40 19.48", "Ir 2.04 2.96 20.25", "Ir 4.76 5.56 20.91", "Ir 3.40 1.12 21.70", "Ir 3.40 3.75 22.48", "Ir 3.40 6.29 23.12", "Ir 2.04 1.96 23.91", "Ir 2.04 4.47 24.79", "Ir 4.76 7.22 25.16"]}, "run_times": ["search for the boundary's low forms, on the learned potential NEP89 (in LAMMPS) and the learned potential PET-MAD, 2 runs: 284 to 304 s each on 16 vCPUs (AMD EPYC).", "r²SCAN relaxation of the bulk, in our DFT code (1 atoms): 14 s on 16 vCPUs (AMD EPYC).", "r²SCAN relaxation of one form of the boundary, with single points of it and of the perfect crystal, in our DFT code, 2 runs (34 to 35 atoms): 305 to 336 s each on 8 vCPUs (AMD EPYC).", "r²SCAN relaxation of one form of the boundary, with single points of it and of the perfect crystal, in our DFT code, 2 runs (36 to 41 atoms): 164 to 204 s each on 16 vCPUs (AMD EPYC).", "r²SCAN single points of the bicrystal and the perfect crystal, in our DFT code, 3 runs (35 to 41 atoms): 1,253 to 2,561 s each on 16 vCPUs (AMD EPYC, Intel Xeon).", "search for the weakest cut, on the learned potential PET-MAD (35 atoms): 38 s on 16 vCPUs (AMD EPYC).", "r²SCAN relaxation and single point of the cleaved cell, in our DFT code, 2 runs (35 atoms): 503 to 857 s each on 16 vCPUs (AMD EPYC).", "PBEsol relaxation of the bulk, in our DFT code (1 atoms): 16 s on 16 vCPUs (AMD EPYC).", "PBEsol single points of the bicrystal and the perfect crystal, in our DFT code (35 atoms): 1,158 s on 8 vCPUs (AMD EPYC).", "PBEsol single point of the cleaved cell, in our DFT code (35 atoms): 157 s on 16 vCPUs (AMD EPYC).", "RPBE relaxation of the bulk, in our DFT code (1 atoms): 12 s on 16 vCPUs (AMD EPYC).", "RPBE single points of the bicrystal and the perfect crystal, in our DFT code (35 atoms): 1,113 s on 8 vCPUs (AMD EPYC).", "RPBE single point of the cleaved cell, in our DFT code (35 atoms): 164 s on 16 vCPUs (AMD EPYC)."]}